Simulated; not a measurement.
{"formula": "Cr5Rh", "space_group": "P4/mmm", "property": "magnetocrystalline anisotropy and orbital moments", "method": {"name": "r²SCAN with spin–orbit coupling, in the projected form, by second variation, summed by tetrahedra", "program": "dft", "known_error": "On 20 ferromagnetic metals in our tests, given their measured structures and orders, it had the measured easy direction for 16 and the anisotropy constant within a factor of two for 10, but another order can reverse its sign. r²SCAN has no unique form for spins that can tilt. On 60 random magnets with small cells, in the DFT code but with smearing, older PAW data and coarser k-meshes, the spin–orbit part in its multicollinear form, which we trust less, differed from the projected form's by a median of 21%, and had the other sign for 6. In the projected form, second variation came within 10% of self-consistent runs for 56 of the 58 of those that had both."}, "notes": ["The anisotropy field is 2K/M, the magnetic hardness is √(K/μ₀M²), and the bound on the energy product is for a coercivity as large as that field.", "The anisotropy is for 0 K, and includes the dipolar energy. We haven't tested the orbital moments against measurements.", "The remaining notes are on the crystal's structure and ground state.", "r²SCAN puts the magnetic metals Cr, Fe and Co too low in energy beside many of their compounds, so one that has been made can seem unstable, most of all where that element is among its competing phases.", "r²SCAN can give a metal moments that are too large, or that the real one lacks, and can choose the wrong order.", "r²SCAN's large moments on Cr made several metals' volumes over 5% too large in our tests."], "structure": {"cell": {"a": 2.967, "c": 9.015}, "sites": [["Cr", "1a", 0, 0, 0], ["Cr", "2g", 0, 0, 0.3234], ["Cr", "2h", 0.5, 0.5, 0.1645], ["Rh", "1d", 0.5, 0.5, 0.5]], "relaxed_in": "r²SCAN", "starting_structure": "a calculated one from the Alexandria database"}, "values": {"anisotropy_constant_MJ_per_m3": 0.59, "anisotropy_energy_meV_per_magnetic_atom": 0.058, "easy_axis": "c", "direction_is_clear_of_the_k_point_error": true, "anisotropy_field_T": 3.2, "magnetic_hardness_parameter": 1.84, "bound_on_the_energy_product_kJ_per_m3": 43, "spin_magnetisation_T": 0.47, "orbital_moments_μB": {"spins along c": {"Cr1": -0.011, "Cr3": -0.013, "Rh": -0.039}, "spins along a": {"Cr1": -0.011, "Cr3": -0.008, "Rh": -0.026}}}, "ground_state": {"method": "r²SCAN", "program": "dft", "energy_above_hull_meV_per_atom": 79, "magnetic_order": "ferrimagnetic"}, "notes_on_the_results": {"notes": ["In the calculated order, spins are opposed in all of the Cr2–Cr3 pairs at 2.54 Å and in all of the Cr1–Cr3 pairs at 2.57 Å. An element's sites are numbered as they come in the structure. The real crystal's pattern can be another.", "Spin–orbit coupling is added to the collinear state by second variation. In r²SCAN the spin moments within atomic spheres are Cr1 2.52, Cr2 2.63, Cr3 −2.49, Rh 0.30 μB.", "The easy axis is c. Spins at right angles to it, along a, cost 0.058 meV per magnetic atom more, so K = 0.59 MJ/m³, to within about 0.07 from the k-points and how they are summed.", "In meV per magnetic atom, the energy along a less that along c is made of +0.063 from spin–orbit coupling in second variation with smearing, +0.008 from removing the smearing and −0.013 from the dipolar fields between the atoms (without a sample's shape). Half the change in each element's spin–orbit energy is Cr +0.003, Rh +0.057. That splits what two elements cause together equally between them, and would add up to the first part if second order were exact.", "Orbital moments are means over a site's atoms, projected on orthogonalised (Löwdin) atomic orbitals, in second variation, and positive where parallel to the atom's spin.", "The dipolar part is summed over the spin density of the run without spin–orbit coupling. It leaves out each atom's field on itself, taking an atom to be all the points that lie nearest to it.", "In its projected form, r²SCAN sees the spin density only along the direction that is being tested, so a tilt of the spins away from that direction has no exchange field.", "The finest k-mesh has 3,888 points. The directions' energies are summed on it by tetrahedra, which have no smearing but converge more slowly with the k-mesh. The density, the spin and orbital moments and the elements' shares have a Gaussian smearing of 0.1 eV. The PAW data and the cutoff, of 528 eV, are the defaults of the DFT code."]}, "run_times": {"this_property": ["r²SCAN single point (6 atoms, 486 k-points, spin-polarised): 9 s on 4 vCPUs (Intel Xeon).", "NumPy and SciPy, dipolar sum over the spin density: 2 s on 4 vCPUs (Intel Xeon).", "r²SCAN single point with force-theorem magnetic anisotropy, continued from the converged state (6 atoms, 486 k-points, 3,888-point k-mesh for the non-self-consistent bands, spin-polarised): 86 s on 4 vCPUs (Intel Xeon).", "Together these used 6.5 vCPU-minutes."]}}